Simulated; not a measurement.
{"formula": "Cu(SO2)2(PF6)2", "space_group": "Fdd2", "property": "refractive index and optical absorption", "method": {"name": "r²SCAN by independent particles, moved to HSE06's gap, without excitons, local fields, phonons or spin–orbit coupling", "program": "dft", "known_error": "We have no test on magnets, and in our tests on 54 other crystals with direct gaps over 1.2 eV, it missed the refractive index measured below the gap by 3% on average."}, "notes": ["The onsets share the error of HSE06's gap. In our tests on nine magnetic oxides of copper, HSE06's gap was always wider than the measured one, by 1.4 eV on average.", "The remaining notes are on the crystal's structure and ground state.", "r²SCAN binds monovalent Cu in oxides too weakly against divalent Cu and the metal, by about 0.1 eV for each Cu atom in our test against measurement. So it makes Cu₂O unstable against CuO and Cu, though the real one is stable.", "r²SCAN can choose the wrong magnetic order, or give one to a crystal that really has none."], "caution": "Some of these results are doubtful; see the notes after them.", "structure": {"cell": {"a": 14.464, "b": 17.765, "c": 8.763}, "sites": [["Cu", "8a", 0, 0, -0.0395], ["P", "16b", 0.0979, 0.1959, 0.9108], ["S", "16b", 0.0979, 0.1608, 0.4186], ["O", "16b", 0.0682, 0.1086, 0.3052], ["O", "16b", 0.0811, 0.4653, 0.6235], ["F", "16b", 0.0187, 0.2078, 0.0366], ["F", "16b", 0.0246, 0.1918, 0.7772], ["F", "16b", 0.0676, 0.4326, 0.0489], ["F", "16b", 0.0731, 0.4481, 0.3085], ["F", "16b", 0.1089, 0.2853, 0.8951], ["F", "16b", 0.0921, 0.1055, 0.9416]], "relaxed_in": "r²SCAN", "starting_structure": "a calculated one from the Open Quantum Materials Database"}, "values": {"refractive_index_at_long_wavelengths": 1.47, "electronic_permittivity": 2.17, "refractive_index_at_589_nm": 1.48, "refractive_index_at_589_nm_by_polarisation": {"along a": 1.49, "along b": 1.51, "along c": 1.45}, "birefringence_at_long_wavelengths": 0.052, "birefringence_at_589_nm": 0.056, "abbe_number": 52, "onset_of_direct_absorption_at_1_per_μm_eV": 4.58, "onset_above_band_gap_eV": 0.24, "onset_of_direct_absorption_at_10_per_μm_eV": 4.67, "direct_absorption_at_589_nm_per_μm": 0, "efficiency_of_an_ideal_solar_cell_0.5_μm_thick_by_direct_absorption_percent": 0.0}, "ground_state": {"method": "r²SCAN", "program": "dft", "energy_above_hull_meV_per_atom": 34, "magnetic_order": "ferromagnetic", "kind_of_order_is_decided_in_this_method": false}, "notes_on_the_results": {"notes": ["Every transition is moved up by 3.09 eV, which makes the least direct gap 4.58 eV, as in HSE06. The band gap in HSE06 is 4.34 eV, and without a phonon or the flip of a spin nothing is absorbed between the two.", "The transition across r²SCAN's least direct gap, at Γ, is weak: its Kane energy 2|p|²/m is 0.02 eV, as a mean over polarisations (0.02 along a, 0.04 along b and 0.00 along c). That is summed over the 2 transitions within about 0.03 eV of the lowest. No transition at that point up to 3.0 eV higher has a mean Kane energy of 1 eV. But absorption is strong just above that gap, so the transition across the least direct gap doesn't describe the edge.", "The polarisations' onsets lie close together: their spread, from where one reaches 1 per μm to where all do, is 0.01 eV.", "Up to 12 eV, the mean ε₂, smoothed by 0.1 eV, has 5 peaks, of which the lowest in energy and the most prominent are 1.3 at 5.8 eV, 0.84 at 7.5 eV, 1.7 at 8.8 eV and 1.2 at 11.7 eV.", "The shift exceeds the gap that it corrects, so the strength of the absorption near the edge is uncertain. Where that absorption is strong, the index is uncertain too, even at long wavelengths. In a magnet one shift for all transitions is crude, and those within an ion's own shell, which colour many such crystals, are missing.", "The remaining notes are on the crystal's structure and ground state.", "The crystal's relaxation moved far from the starting structure.", "The magnetic order is undecided, since the lowest states are too close to rank with confidence.", "Without a U, the gap in r²SCAN of a compound with moments on an open d shell can be several times too narrow."]}, "run_times": {"this_property": ["HSE06 single point with band energies (42 atoms, 3×3×3 k-mesh, bands at 4 k-points, spin-polarised): 2.0 min on 32 vCPUs (AMD EPYC).", "r²SCAN single point with independent-particle optics (42 atoms, 128 k-points, 64-point k-mesh for the optics, 272 bands, k·p interpolation between the k-points, spin-polarised): 2.9 min on 16 vCPUs (AMD EPYC).", "r²SCAN single point with independent-particle optics (42 atoms, 128 k-points, 1 k-point for the optics, 53 empty bands, spin-polarised): 3.4 min on 16 vCPUs (AMD EPYC).", "Together these used 2.8 vCPU-hours."]}}